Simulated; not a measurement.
{"material": "amorphous Zr₄₄La₂₂Al₂₀Hf₁₄ oxide", "nominal_atomic_percent": {"Al": 7.17, "Hf": 5.02, "La": 7.89, "O": 64.16, "Zr": 15.77}, "how_its_cells_were_made": "The learned potential PET-MAD-S 1.6 cooled 6 melts of about 100 atoms (starting temperature 3300 to 4400 K) at 74 to 97 K/ps, with its pressure corrected to DFT's, to 45% of their starting temperature, and then to 300 K in a few ps. VASP, in r²SCAN+rVV10 without spin, then relaxed each glass's atoms and volume at 0 K. Springs kept the hot anions from pairing. So fast a quench leaves more disorder than a real glass has, and the composition may really crystallise or unmix.", "cell": "Number 6 of 6. One cell's values scatter about the glass's.", "atoms_in_the_cell": {"Al": 7, "Hf": 5, "La": 7, "O": 63, "Zr": 16}, "structure": {"method": "A learned potential's quench, last relaxed in r²SCAN+rVV10 by our DFT code.", "cubic_cell_side_angstrom": 10.93, "positions_angstrom": {"Al": [[0.73, 1.3, 0.33], [6.54, 6.69, 8.62], [5.76, 10.84, 7.28], [3.42, 0.14, 10.65], [8.59, 0.81, 5.54], [0.34, 2.24, 5.55], [10.72, 10.11, 6.48]], "Hf": [[10.9, 10.41, 3.36], [0.01, 4.83, 1.22], [1.63, 9.58, 8.68], [2.53, 3.47, 10.64], [7.57, 3.31, 2.72]], "La": [[7.77, 8.01, 5.58], [8.74, 9.81, 9.14], [4.63, 5.47, 3.97], [4.18, 8.59, 1.8], [2.94, 2.37, 2.89], [7.94, 7.32, 1.49], [10.36, 6.51, 8.43]], "O": [[3.38, 8.84, 4.87], [7.99, 4.23, 4.55], [10.89, 0.23, 1.48], [9.47, 5.42, 10.86], [3.05, 6.97, 2.91], [3.66, 2.54, 9.12], [7.84, 7.76, 8.15], [3.82, 3.94, 1.24], [4.84, 6.38, 8.09], [6.9, 0.57, 6.13], [0.46, 6.36, 5.29], [2.72, 4.21, 4.22], [5.03, 0.26, 0.34], [9.46, 4.07, 2.46], [3.83, 4.86, 9.77], [9.01, 9.99, 5.89], [4.42, 0.71, 4.02], [2.98, 6.41, 5.59], [1.56, 10.76, 6.93], [10.03, 0.41, 7.79], [6.04, 3.31, 9.92], [7.08, 4.5, 1.15], [6.98, 4.99, 8.2], [0.79, 8.72, 2.49], [10.39, 0.89, 4.88], [0.41, 10.62, 10.06], [10.82, 8.83, 7.74], [1.46, 5.22, 10.71], [1.94, 0.17, 3.3], [9.6, 8.38, 10.93], [5.64, 9.17, 6.85], [3.38, 3.72, 6.92], [4.34, 0.84, 6.62], [6.06, 3.31, 6.5], [8.58, 6.91, 3.61], [3.01, 8.25, 8.09], [0.29, 6.07, 2.71], [8.99, 2.36, 6.5], [6.58, 0.2, 8.78], [1.14, 7.84, 9.89], [3.03, 0.12, 8.94], [9.03, 9.8, 2.94], [2.53, 1.43, 0.49], [5.62, 6.52, 2.07], [4.04, 7.08, 0.0], [0.71, 2.38, 9.81], [9.37, 4.25, 8.35], [0.71, 9.36, 5.02], [0.79, 2.72, 7.22], [0.95, 3.04, 1.33], [0.09, 3.85, 5.0], [1.53, 5.69, 7.92], [2.08, 1.81, 5.33], [7.83, 10.63, 0.22], [8.55, 2.32, 9.93], [5.79, 6.8, 5.51], [6.42, 9.17, 2.34], [5.63, 3.25, 3.56], [8.98, 5.95, 6.22], [7.68, 1.38, 3.96], [6.72, 6.3, 10.33], [7.13, 1.79, 1.48], [2.61, 9.59, 0.23]], "Zr": [[4.93, 4.05, 8.18], [8.03, 4.17, 6.57], [10.08, 2.28, 8.48], [2.79, 10.75, 5.04], [7.94, 4.31, 10.05], [0.47, 9.1, 0.53], [1.79, 4.77, 5.98], [9.82, 5.41, 4.2], [2.77, 6.61, 9.4], [4.28, 7.76, 6.47], [5.74, 1.83, 5.02], [5.15, 5.36, 0.51], [7.51, 10.79, 2.21], [2.65, 1.73, 7.55], [6.55, 1.29, 10.48], [1.6, 7.52, 4.1]]}}, "density": {"method": "The volume that VASP's r²SCAN+rVV10 gave after the learned potential's quench.", "known_error": "It was 4% from the measured density (root mean square) in 45 oxide glasses and dense films.", "g_per_cm3": 5.75}, "thermal_conductivity": {"method": "Calculated by the harmonic theory of Allen and Feldman, in r²SCAN+rVV10 without spin, by our plane-wave PAW DFT code. That relaxed the cell's atoms again at its volume, to 0.003 eV/Å, and found its force constants by perturbation theory, at 500 eV and Γ. They were interpolated to 4×4×4 wavevectors, with the long-ranged forces of the Born charges. A mode's diffusivity sums its couplings to the others by the heat flux, and we gave that sum's delta function a Gaussian's standard deviation of 1.1 meV, which is four spacings of the lower half of the modes. The modes have Bose–Einstein statistics, and the structure is frozen at every temperature. Anharmonicity, the long free paths of sound waves, any electrons' heat and a film's interfaces are left out.", "known_error": "It usually reads low, and it failed its check on films. For about 55 bulk oxide glasses at room temperature, it gave a median 0.8 of the measured value, and 0.65 to 1.1 for eight in ten. About a quarter of those were measured as diffusivities, which we multiplied by our own heat capacities. For 19 oxide and nitride films the median was 0.8 too, but that range was 0.5 to 1.6, and it predicted the changes between one laboratory's films no better than assuming none. In–Zn and In–Ga–Zn oxides read 0.45 to 0.75, and no oxide of Hf or Zr could be checked. Other temperatures are nearly unchecked, and the cold values can be much lower still, as Si₃N₄'s was at 100 K.", "at_300_k_w_per_m_k": 0.865, "along_x_y_and_z_at_300_k_w_per_m_k": [0.915, 0.836, 0.843], "by_temperature_w_per_m_k": {"100 K": 0.429, "150 K": 0.596, "200 K": 0.718, "250 K": 0.804, "300 K": 0.865, "400 K": 0.94, "500 K": 0.982, "600 K": 1.01}}, "dielectric_response": {"method": "Perturbation theory in r²SCAN+rVV10 by our DFT code, on a shifted 2×2×2 mesh, with the ions' part from the harmonic modes at Γ. One soft mode can dominate that part in a cell.", "known_error": "These weren't themselves checked against measurements. In 356 oxide cells both constants were a median 2% above those of a method in VASP, whose static constant erred by about 25% against measured oxides. That one was 1.6 to 1.8 times too high for five of nine films with much La or Zr, and only 0.4 to 0.6 of the four highest measured constants, those of Nb₂O₅, SrTa₂O₆, LaLuO₃ and a bismuth borate.", "electronic_dielectric_constant": 4.11, "static_dielectric_constant": 23.5, "mean_born_charges_e": {"Al": 2.99, "Hf": 4.82, "La": 4.23, "O": -2.44, "Zr": 4.93}}, "run_times": ["r²SCAN+rVV10 relaxation, perturbation theory with a field and Allen–Feldman sums in our DFT code (98 atoms): 525 s on 16 vCPUs (AMD EPYC)."]}